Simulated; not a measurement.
{"formula": "CsRb4I5", "space_group": "R-3m", "property": "band gap", "method": {"name": "HSE06, without phonons or spin–orbit coupling, but for the values that name the coupling", "program": "dft"}, "notes": ["The change that spin–orbit coupling makes to the gap is from HSE06 made self-consistent with it."], "structure": {"cell": {"a": 5.209, "c": 64.032}, "sites": [["Cs", "3a", 0, 0, 0], ["Rb", "6c", 0, 0, 0.1992], ["Rb", "6c", 0, 0, 0.4024], ["I", "3b", 0, 0, 0.5], ["I", "6c", 0, 0, 0.1016], ["I", "6c", 0, 0, 0.2968]], "relaxed_in": "r²SCAN+rVV10", "starting_structure": "a calculated one from the Alexandria database"}, "values": {"band_gap_eV": 4.92, "gap_type": "direct", "valence_top_at": "Γ", "conduction_bottom_at": "Γ", "least_direct_gap_eV": 4.92, "band_gap_with_spin_orbit_eV": 4.58, "least_direct_gap_with_spin_orbit_eV": 4.58}, "ground_state": {"method": "r²SCAN+rVV10", "program": "dft", "energy_above_hull_meV_per_atom": 9, "band_gap_eV": 4.41, "band_gap_with_spin_orbit_eV": 4.11, "magnetic_order": "none"}, "notes_on_the_results": {"on_the_method": {"known_error": "In our tests on ten ionic halides to which it gave 4 to 6 eV, HSE06 was 1.1 to 2.6 eV narrower than the measured band gap."}}, "run_times": {"this_property": ["HSE06 single point with band energies (10 atoms, 16 k-points, bands at 2 k-points): 39 s on 16 vCPUs (Intel Xeon).", "HSE06 single point (10 atoms, 16 k-points): 7 s on 16 vCPUs (AMD EPYC).", "HSE06+SOC single point (10 atoms, 16 k-points): 1.7 min on 16 vCPUs (Intel Xeon).", "Together these used 40 vCPU-minutes."]}}